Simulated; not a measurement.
{"formula": "BaPd4Ag8", "space_group": "I4/mmm", "property": "plasma frequency and Fermi velocity", "method": {"name": "r²SCAN", "program": "The DFT code and BoltzTraP2 26.3.1", "known_error": "In our tests on 28 metals, its plasma frequencies missed the measured ones by 13% in the median and were mostly too high, most of all in the magnets Fe and FeSn, at 1.7 and 2.6 times the measured."}, "notes": ["BoltzTraP2 interpolated the bands from 236 irreducible k-points. The sums over the Fermi surface are at 300 K, without spin–orbit coupling. The plasma frequency is Drude's, unscreened. All electrons are taken to have one mean free path λ, which isn't calculated. Correlations that make electrons heavier are left out."], "values": {"plasma_frequency_eV": 4.78, "rms_fermi_velocity_1e5_m_per_s": 7.7, "resistivity_times_mean_free_path_1e-16_ohm_m2": 17.2, "lowest_plasma_frequency_eV": 4.69, "highest_plasma_frequency_eV": 4.82, "resistivity_times_mean_free_path_along_best_axis_1e-16_ohm_m2": 17.1, "resistivity_times_mean_free_path_along_worst_axis_1e-16_ohm_m2": 17.3}, "structure": {"cell": {"a": 9.417, "c": 5.487}, "sites": [["Ba", "2a", 0, 0, 0], ["Pd", "8f", 0.25, 0.25, 0.25], ["Ag", "8i", 0.3514, 0, 0], ["Ag", "8j", 0.2709, 0.5, 0]], "relaxed_in": "r²SCAN", "starting_structure": "a calculated one from the Alexandria database"}, "ground_state": {"method": "r²SCAN", "program": "dft", "energy_above_hull_meV_per_atom": 21, "magnetic_order": "none"}, "notes_on_the_results": {"notes": ["The plasma frequency is 4.82 eV in the ab plane and 4.69 along c, with a root mean square of 4.78. On their own k-mesh, these sums have 0.28 states per eV and atom at the Fermi level.", "The resistivity times λ is 17.3 × 10⁻¹⁶ Ω m² in the ab plane and 17.1 along c, with a harmonic mean of 17.2."]}, "run_times": {"this_property": ["r²SCAN single point with band energies (13 atoms, 180 k-points, bands at 42 k-points): 32 s on 4 vCPUs (AMD EPYC).", "r²SCAN single point with band energies, 4 runs (13 atoms, 180 k-points): from 16 s (bands at 94 k-points) to 36 s (bands at 320 k-points) on 16 vCPUs (AMD EPYC), summing to 1.9 min.", "BoltzTraP2, band interpolation and Boltzmann transport, 3 runs (13 atoms, 6 bands): from 5 s (42 irreducible k-points) to 7 s (236 irreducible k-points) on 4 vCPUs (Intel Xeon), summing to 19 s.", "Together these used 35 vCPU-minutes."]}}